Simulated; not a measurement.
{"series": "Core levels after adsorption of HBr on bare silicides and aluminides", "what_changes": "the compound", "about": "These values are gathered from the members' own records, and the series may have further members that aren't given here. A pair of members is compared in the methods that have both. The methods disagree on it if two put it in opposite orders, each by more than any stated margin, and it's otherwise too close to tell if one is within that margin. Signs are counted likewise. A percentage is null where the mean size is within the margin. Agreement between methods doesn't show that they're right.", "quantities": [{"quantity": "Br 3d5/2 binding energy from the Fermi level, in eV", "methods_and_checks": ["Plane-wave PAW DFT in VASP 6.6.1, as the difference of total energies with and without a core hole, corrected on a surface for the hole's periodic images. Each functional takes the same structure, which r²SCAN+rVV10 in our DFT code relaxed, mostly from a learned potential's proposal. Each element's binding energies are tied to one measured line, so the functionals' agreement on their size shows little, and it's their changes between members that test them. The runs have a frozen core, and on our test molecules r²SCAN's 2p shifts of Al, Si, P and S were on average 6 to 7% larger than all-electron PySCF's, by up to 0.6 eV, and some metals' were off by as large a share or more. A small shift whose initial- and final-state parts nearly cancel can be off by a larger one. A member with unlike atoms of an element gives the sort that its note names. Unless the quantity names an element, that atom can be of another element from one member to the next, as the one that binds comes first. Outside metals each face has its own zero, its vacuum level, so a change of binding energy between faces includes that of their potentials, and spectra wouldn't show it as it stands. Members can differ in their site and coverage, and their own records have the known errors."], "members": [{"member": "bare C54-TiSi₂(001)", "note": "3d5/2 of Br in HBr, bonded to H, and to Ti of the surface; its sort is unchecked against measurements", "r²SCAN": 71.14, "RPBE": 71.05, "PBEsol": 71.05}, {"member": "bare NiSi(010), in the setting Pnma, whose b is the shortest axis", "note": "3d5/2 of Br in HBr, bonded to H, and to Ni of the surface; its sort is unchecked against measurements", "r²SCAN": 70.75, "RPBE": 70.69, "PBEsol": 70.66}, {"member": "bare RuAl(110)", "note": "3d5/2 of Br in HBr, bonded to H, and to Ru of the surface; its sort is unchecked against measurements", "r²SCAN": 70.75, "RPBE": 70.71, "PBEsol": 70.68}], "agreement": {"margin": 0.1, "all methods": {"on_each_member's_sign": {"agree": 3, "disagree": 0}, "on_each_pair's_order": {"agree": 2, "disagree": 0, "too_close_to_tell": 1}}, "RPBE against r²SCAN": {"on_each_member's_sign": {"agree": 3, "disagree": 0}, "on_each_pair's_order": {"agree": 2, "disagree": 0, "too_close_to_tell": 1}, "mean_difference": -0.0633, "mean_absolute_difference_as_percent_of_the_mean_size": 0.1, "mean_absolute_difference_in_changes_between_members_as_percent_of_their_mean_size": 12.8}, "PBEsol against r²SCAN": {"on_each_member's_sign": {"agree": 3, "disagree": 0}, "on_each_pair's_order": {"agree": 2, "disagree": 0, "too_close_to_tell": 1}, "mean_difference": -0.0833, "mean_absolute_difference_as_percent_of_the_mean_size": 0.1, "mean_absolute_difference_in_changes_between_members_as_percent_of_their_mean_size": 5.1}}}, {"quantity": "shift from free HBr's Br bonded to H, in eV", "methods_and_checks": ["Plane-wave PAW DFT in VASP 6.6.1, as the difference of total energies with and without a core hole, corrected on a surface for the hole's periodic images. Each functional takes the same structure, which r²SCAN+rVV10 in our DFT code relaxed, mostly from a learned potential's proposal. Each element's binding energies are tied to one measured line, so the functionals' agreement on their size shows little, and it's their changes between members that test them. The runs have a frozen core, and on our test molecules r²SCAN's 2p shifts of Al, Si, P and S were on average 6 to 7% larger than all-electron PySCF's, by up to 0.6 eV, and some metals' were off by as large a share or more. A small shift whose initial- and final-state parts nearly cancel can be off by a larger one. A member with unlike atoms of an element gives the sort that its note names. Unless the quantity names an element, that atom can be of another element from one member to the next, as the one that binds comes first. Outside metals each face has its own zero, its vacuum level, so a change of binding energy between faces includes that of their potentials, and spectra wouldn't show it as it stands. Members can differ in their site and coverage, and their own records have the known errors."], "members": [{"member": "bare C54-TiSi₂(001)", "note": "3d5/2 of Br in HBr, bonded to H, and to Ti of the surface; counted from free HBr's Br bonded to H; its sort is unchecked against measurements", "r²SCAN": -2.46, "RPBE": -2.65, "PBEsol": -2.47}, {"member": "bare NiSi(010), in the setting Pnma, whose b is the shortest axis", "note": "3d5/2 of Br in HBr, bonded to H, and to Ni of the surface; counted from free HBr's Br bonded to H; its sort is unchecked against measurements", "r²SCAN": -1.89, "RPBE": -2.13, "PBEsol": -1.97}, {"member": "bare RuAl(110)", "note": "3d5/2 of Br in HBr, bonded to H, and to Ru of the surface; counted from free HBr's Br bonded to H; its sort is unchecked against measurements", "r²SCAN": -1.86, "RPBE": -2.07, "PBEsol": -1.88}], "agreement": {"margin": 0.1, "all methods": {"on_each_member's_sign": {"agree": 3, "disagree": 0}, "on_each_pair's_order": {"agree": 2, "disagree": 0, "too_close_to_tell": 1}}, "RPBE against r²SCAN": {"on_each_member's_sign": {"agree": 3, "disagree": 0}, "on_each_pair's_order": {"agree": 2, "disagree": 0, "too_close_to_tell": 1}, "mean_difference": -0.213, "mean_absolute_difference_as_percent_of_the_mean_size": 10.3, "mean_absolute_difference_in_changes_between_members_as_percent_of_their_mean_size": 8.3}, "PBEsol against r²SCAN": {"on_each_member's_sign": {"agree": 3, "disagree": 0}, "on_each_pair's_order": {"agree": 2, "disagree": 0, "too_close_to_tell": 1}, "mean_difference": -0.0367, "mean_absolute_difference_as_percent_of_the_mean_size": 1.8, "mean_absolute_difference_in_changes_between_members_as_percent_of_their_mean_size": 11.7}}}, {"quantity": "shift from the substrate's own line, of a surface atom that the species has changed, in eV", "methods_and_checks": ["Plane-wave PAW DFT in VASP 6.6.1, as the difference of total energies with and without a core hole, corrected on a surface for the hole's periodic images. Each functional takes the same structure, which r²SCAN+rVV10 in our DFT code relaxed, mostly from a learned potential's proposal. Each element's binding energies are tied to one measured line, so the functionals' agreement on their size shows little, and it's their changes between members that test them. The runs have a frozen core, and on our test molecules r²SCAN's 2p shifts of Al, Si, P and S were on average 6 to 7% larger than all-electron PySCF's, by up to 0.6 eV, and some metals' were off by as large a share or more. A small shift whose initial- and final-state parts nearly cancel can be off by a larger one. A member with unlike atoms of an element gives the sort that its note names. Unless the quantity names an element, that atom can be of another element from one member to the next, as the one that binds comes first. Outside metals each face has its own zero, its vacuum level, so a change of binding energy between faces includes that of their potentials, and spectra wouldn't show it as it stands. Members can differ in their site and coverage, and their own records have the known errors."], "members": [{"member": "bare C54-TiSi₂(001)", "note": "2p3/2 of surface Ti bonded to 8 Si, and to Br of the species; its sort is unchecked against measurements", "r²SCAN": 0.51, "RPBE": 0.47, "PBEsol": 0.48}, {"member": "bare NiSi(010), in the setting Pnma, whose b is the shortest axis", "note": "2p3/2 of surface Ni bonded to 4 Si, and to Br of the species; its sort is unchecked against measurements", "r²SCAN": -0.86, "RPBE": -0.83, "PBEsol": -0.82}, {"member": "bare RuAl(110)", "note": "3d5/2 of surface Ru bonded to 6 Al and 4 Ru, and to Br of the species; its sort is unchecked against measurements", "r²SCAN": 0.07, "RPBE": 0.06, "PBEsol": 0.08}], "agreement": {"margin": 0.1, "all methods": {"on_each_member's_sign": {"agree": 2, "disagree": 0, "too_close_to_tell": 1}, "on_each_pair's_order": {"agree": 3, "disagree": 0}}, "RPBE against r²SCAN": {"on_each_member's_sign": {"agree": 2, "disagree": 0, "too_close_to_tell": 1}, "on_each_pair's_order": {"agree": 3, "disagree": 0}, "mean_difference": -0.00667, "mean_absolute_difference_as_percent_of_the_mean_size": 5.6, "mean_absolute_difference_in_changes_between_members_as_percent_of_their_mean_size": 5.1}, "PBEsol against r²SCAN": {"on_each_member's_sign": {"agree": 2, "disagree": 0, "too_close_to_tell": 1}, "on_each_pair's_order": {"agree": 3, "disagree": 0}, "mean_difference": 0.00667, "mean_absolute_difference_as_percent_of_the_mean_size": 5.6, "mean_absolute_difference_in_changes_between_members_as_percent_of_their_mean_size": 5.1}}}]}